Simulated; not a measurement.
{"formula": "La2ScMg", "space_group": "P4mm", "property": "plasma frequency and Fermi velocity", "method": {"name": "r²SCAN", "program": "The DFT code and BoltzTraP2 26.3.1", "known_error": "In our tests on 28 metals, its plasma frequencies missed the measured ones by 13% in the median and were mostly too high, most of all in the magnets Fe and FeSn, at 1.7 and 2.6 times the measured."}, "notes": ["BoltzTraP2 interpolated the bands from 546 irreducible k-points. The sums over the Fermi surface are at 300 K, without spin–orbit coupling. The plasma frequency is Drude's, unscreened. All electrons are taken to have one mean free path λ, which isn't calculated. Correlations that make electrons heavier are left out.", "These are the figures of the magnetic order that is given, and can change much with that order.", "The remaining notes are on the crystal's structure and ground state.", "r²SCAN can give a metal moments that are too large, or that the real one lacks, and can choose the wrong order."], "structure": {"cell": {"a": 3.704, "c": 9.029}, "sites": [["La", "1a", 0, 0, 0], ["La", "1b", 0.5, 0.5, 0.295], ["Sc", "1a", 0, 0, 0.5532], ["Mg", "1b", 0.5, 0.5, 0.7439]], "relaxed_in": "r²SCAN", "starting_structure": "a calculated one from the Alexandria database"}, "values": {"plasma_frequency_eV": 2.95, "rms_fermi_velocity_1e5_m_per_s": 3.31, "resistivity_times_mean_free_path_1e-16_ohm_m2": 19.7, "lowest_plasma_frequency_eV": 1.37, "highest_plasma_frequency_eV": 3.48, "resistivity_times_mean_free_path_along_best_axis_1e-16_ohm_m2": 14.3, "resistivity_times_mean_free_path_along_worst_axis_1e-16_ohm_m2": 76.6}, "ground_state": {"method": "r²SCAN", "program": "dft", "energy_above_hull_meV_per_atom": 63, "magnetic_order": "antiferromagnetic"}, "notes_on_the_results": {"notes": ["The plasma frequency is 3.48 eV in the ab plane and 1.37 along c, with a root mean square of 2.95. On their own k-mesh, these sums have 0.94 states per eV and atom at the Fermi level.", "The resistivity times λ is 14.3 × 10⁻¹⁶ Ω m² in the ab plane and 76.6 along c, with a harmonic mean of 19.7."]}, "run_times": {"this_property": ["r²SCAN single point with band energies, 7 runs (8 atoms, 900 k-points, spin-polarised): from 60 s (bands at 45 k-points) to 2.0 min (bands at 240 k-points) on 16 vCPUs (Intel Xeon), summing to 11 min.", "BoltzTraP2, band interpolation and Boltzmann transport, 4 runs (8 atoms, 14 bands): from 6 s (45 irreducible k-points) to 9 s (546 irreducible k-points) on 4 vCPUs (AMD EPYC), summing to 28 s.", "Together these used 3.1 vCPU-hours."]}}